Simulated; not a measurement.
{"formula": "ZrV2Al4", "space_group": "I4/mmm", "property": "optical response and colour of a metal", "method": {"name": "r²SCAN", "program": "dft", "known_error": "In our tests on 21 metals, its reflectance near 633 nm missed the measured one by 4 percentage points in the median, but by 19 to 28 in copper, TiN and AuAl₂, and in an earlier test by 38 in VN."}, "notes": ["The spectrum is that of independent particles, without local fields or spin–orbit coupling. The free electrons' damping isn't calculated, but taken as 0.1 eV. The transitions between bands are smeared by 0.1 eV, and their lifetimes, which would smooth peaks and dips, are left out.", "A reflectance is a flat surface's at normal incidence, and the colour is that of its mirror reflection in daylight. They and ε are means over polarisations. The film is free-standing and has that mean ε, and the sunlight is AM1.5G. The sphere is far smaller than the wavelength, and a value for a range is a mean over photon energy.", "These are the figures of the magnetic order that is given, and can change much with that order. The plasma energy and colour can be far off if the moments are false.", "The lowest plasmon is taken as the first energy at which ε₁ rises through zero with an ε₂ under 2, or under 5 if that zero is sharp. The strongest peak of energy loss can lie far higher. Over 8 eV ε₁ often grazes zero, so the plasmon can be many eV wide, and another zero could have counted. Its energy hasn't been tested against measurement."], "caution": "The crystal's structure or ground state is in some doubt; see the notes after the results.", "values": {"unscreened_plasma_energy_of_free_electrons_eV": 1.97, "least_unscreened_plasma_energy_over_polarisations_eV": 1.56, "polarisation_of_plasmon_and_onset": "across c", "lowest_plasmon_eV": 16.9, "interband_onset_eV": null, "reflectance_percent": {"450 nm": 47, "550 nm": 55, "633 nm": 51, "650 nm": 51}, "permittivity_at_633_nm": {"ε1": 8.0, "ε2": 23}, "interband_ε2": {"0.5 eV": 49, "0.75 eV": 35, "1 eV": 23, "1.25 eV": 21, "1.5 eV": 26, "2 eV": 24, "3 eV": 13, "5 eV": 12}, "colour_CIELAB": {"L*": 78, "a*": -5, "b*": 6, "C*": 8}, "sunlight_absorbed_by_an_opaque_piece_percent": 47, "daylight_through_a_10_nm_film_percent": 19, "width_of_hyperbolic_range_eV": 0.0, "absorption_of_a_small_sphere_in_water_um2_per_um3": {"400 to 700 nm": 14, "700 to 1350 nm": 4.3}, "mean_interband_ε2_from_800_to_2500_nm": 29}, "structure": {"cell": {"a": 6.582, "c": 5.178}, "sites": [["Zr", "2a", 0, 0, 0], ["V", "4d", 0, 0.5, 0.25], ["Al", "8h", 0.3028, 0.3028, 0]], "relaxed_in": "r²SCAN", "starting_structure": "a calculated one, made by putting other elements into a structure from the Materials Project or the Crystallography Open Database and relaxing it with the learned potential PET-OMat"}, "ground_state": {"method": "r²SCAN", "program": "dft", "energy_above_hull_meV_per_atom": 0, "magnetic_order": "antiferromagnetic"}, "notes_on_the_results": {"notes": ["The free electrons' plasma energy is 1.97 eV (2.1 across c and 1.6 along c). The plasmon is given for light polarised across c, where the crystal conducts best. That polarisation's ε₁ first rises through zero at 0.26 eV, but with an ε₂ of 86 that is too damped to count as a plasmon. The lowest zero that is sharp, or has little loss, is the plasmon at 16.90 eV.", "Up to 8 eV, the mean ε₂ of the transitions between bands has local peaks of 26 at 1.6 eV and 14 at 4.5 eV. For light polarised across c, the ε₂ of the transitions between bands is already over 1 at 0.3 eV, the lowest energy that is looked at, so no onset is given. A clear window, in which it stays under 1 just above the plasmon, is looked for only where the plasmon lies under 5 eV.", "At 633 nm, depending on the polarisation, it reflects 48% across c and 58% along c, a contrast of 9 points by the unrounded values.", "The absorption of a small sphere of it in water has no strong, clear peak between 0.5 and 5 eV, but rises to 41 μm² per μm³ by 5 eV. The sphere's plasmon needs ε₁ near −3.5 and a small ε₂.", "From 4.87 eV to 5.68 eV, ε₁ is negative for one polarisation and positive for another, and that is the widest of several such stretches. But to count as hyperbolic it has to be larger in size than ε₂ in both, and no such range is 0.05 eV wide. Within that stretch it comes nearest at 5.57 eV, where ε is −1.4 + 12i across c and 1.6 + 15i along c.", "The remaining notes are on the crystal's structure and ground state.", "Only some starts reach its moments, and DFT often gives such a metal moments that the real one lacks, so this one's may not be real."]}, "run_times": {"this_property": ["r²SCAN single point with independent-particle optics (14 atoms, 384 k-points, 98 empty bands, k·p interpolation between the k-points, spin-polarised): 26 min on 16 vCPUs (AMD EPYC)."]}}